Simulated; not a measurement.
{"what": "The passage of one Zr atom through monolayer h-BN with a 21.8° tilt boundary of pentagons and heptagons, with B–B bonds.", "series": ["Metals through monolayer h-BN with a 21.8° tilt boundary of pentagons and heptagons, with B–B bonds (the metal changes)", "Zr through openings in monolayer h-BN (the opening changes)"], "method": "Plane-wave PAW DFT in our DFT code, with a smooth cutoff about 510 eV, Gaussian smearing of 0.01 eV, a dipole correction and a search for lower electronic states at each minimum and top. Structures, and every value that names no other method, are from r²SCAN+rVV10 on Γ alone, at its own lattice constant. The values of HSE06+rVV10, rev-vdW-DF2, RPBE are single points at those structures, and not their own minima or saddles. HSE06's rVV10 has our DFT code's own fitted damping. RPBE has no dispersion. The periodic cell is neutral, with one guest, and the sheet free-standing, with no substrate, metal film or field. Energies are static, with no zero-point or thermal terms, and with collinear spin and no spin–orbit coupling.", "search": "The learned potential PET-MAD-S 1.6 proposed the structures: it dropped the atom on up to ten spots of each face (or of one, where they're alike) and put it at 16 random places in the sheet, all within 2.3 Å of the defect's middle, and relaxed 11 ways through, of which 3 had their minima relaxed in DFT. The minima and tops given here were then relaxed in r²SCAN+rVV10, with every atom free and the cell fixed, the tops by a climbing elastic band. The atom was also dropped into the widest channel in r²SCAN+rVV10 itself. The path is the lowest over all those hops, which may be joined through copies by symmetry. Hops that looked far lower than the highest weren't climbed. No path was tried on which the atom stays behind in place of one of the sheet's, so a lower route may exist.", "lab_check": "The barriers are unchecked, as we found no measured one for a metal's passage through a known opening. Against related measurements, mostly on supported sheets or bulk crystals, r²SCAN+rVV10 missed two of our marks. Taking a top under the free atom's energy plus 0.3 eV as passable, it gave 4 of 5 reported outcomes (3 of them inferred with DFT's help), but not the only one that was blocked, Au at bilayer silica. For K on graphene it gave a binding 46% (0.46 eV) stronger, and a height just over 7% lower, than those on graphite, against marks of 25% and 7%. It met our marks on 6 bond lengths in graphene's holes (1.2% off on average; 4 are EXAFS fits of N-doped carbon powders) and on adatoms' sites and magnetism (5 of 6 right, but not Co's site).", "known_errors": "The search can miss a lower path or minimum. A second one, with other random starts and twice the effort, moved 5 of 58 random cases' barriers by over 0.1 eV: one down by 0.4 eV (53%), and four up by 8 to 14%. Another learned potential led DFT to a barrier over 0.1 eV lower in 2 of 27 (by 4 to 5%), and to such a deeper minimum in 1 of 28 (by 7% of its binding). Cells about twice as large moved 10 barriers by 0.05 eV on average (1.5% of their mean, but 45% of the smallest), and their binding energies by up to 7%, though the cases that depend most on the k-mesh weren't among them. In 4 cases VASP, on the same structures, differed by up to 0.02 eV in the barrier (at most 8%) and up to 0.13 eV in the binding energy (29% of that one).", "definitions": "A minimum counts if the guest has pulled none of the sheet's atoms from its place and lies within 3.1 Å of the defect's axis, or else only where no other was found. A landing is the lowest such one that an atom dropped from that side relaxed into, which can lie within the sheet, or at which the proposed paths stopped at over 0.5 Å from the middle on that side, if the way from there has the same top. A barrier is the path's top over that landing, so it leaves out the energy to get away again afterwards. The binding energy is the free atom's and the empty sheet's, less that of the deepest minimum that counts, which needn't lie on the path. A height is over the sheet's middle plane, as that lies about the atom. The solid metal is hcp Zr.", "empty_sheet": {"cell": "B48N48", "unstrained_lattice_constant_A": 2.499, "faces_are_alike": false, "widest_straight_channel_radius_to_the_nuclei_A": 1.59, "buckling_A": 2.13, "cell_moment_muB": {"r²SCAN+rVV10": 0.0, "HSE06+rVV10": 0.0, "rev-vdW-DF2": 0.0, "RPBE": 0.0}, "highest_filled_and_lowest_empty_level_from_the_upper_vacuum_eV": {"r²SCAN+rVV10": [-5.38, -2.05], "HSE06+rVV10": [-5.95, -1.81]}, "about": "The cell holds two opposed boundaries, 9.7 Å apart, and its sides were relaxed before the guest came. The second has the other element's like bonds, and the levels can be its."}, "free_atom_moment_muB": {"r²SCAN+rVV10": 4.0, "HSE06+rVV10": 4.0, "rev-vdW-DF2": 2.0, "RPBE": 2.0}, "outcome": "In r²SCAN+rVV10 the cell's moment is 4 μB at the upper landing and 2 at the top, so the barrier assumes that the spin changes freely on the way.", "energies": {"barrier_from_above_eV": {"r²SCAN+rVV10": 2.91, "HSE06+rVV10": 2.97, "rev-vdW-DF2": 2.6, "RPBE": 2.6}, "barrier_from_below_eV": {"r²SCAN+rVV10": 3.26, "HSE06+rVV10": 3.48, "rev-vdW-DF2": 3.2, "RPBE": 2.92}, "binding_energy_eV": {"r²SCAN+rVV10": 1.92, "HSE06+rVV10": 2.15, "rev-vdW-DF2": 2.27, "RPBE": 1.42}, "top_over_the_free_atom_eV": {"r²SCAN+rVV10": 1.34, "HSE06+rVV10": 1.33, "rev-vdW-DF2": 0.93, "RPBE": 1.5}, "deepest_minimum_over_the_solid_metal_eV": {"r²SCAN+rVV10": 4.04}, "top_over_the_solid_metal_eV": {"r²SCAN+rVV10": 7.3}, "deepest_minimum_over_an_adatom_on_the_perfect_sheet_eV": {"r²SCAN+rVV10": -0.91, "HSE06+rVV10": -1.04, "rev-vdW-DF2": -1.18, "RPBE": -0.95}, "top_over_an_adatom_on_the_perfect_sheet_eV": {"r²SCAN+rVV10": 2.35, "HSE06+rVV10": 2.44, "rev-vdW-DF2": 2.02, "RPBE": 1.97}}, "agreement": {"barrier_from_above": "The 4 functionals span 0.37 eV (13% of r²SCAN+rVV10's value), and agree on the sign.", "binding_energy": "The 4 functionals span 0.85 eV (44% of r²SCAN+rVV10's value), and agree on the sign.", "top_over_the_free_atom": "The 4 functionals span 0.57 eV (43% of r²SCAN+rVV10's value), and agree on the sign."}, "rates": {"about": "log₁₀ of the passages a second of an atom at the upper landing, by Arrhenius's law with an assumed, and not calculated, attempt frequency of 10¹³ per second. It leaves out getting away on the far side, and the atom's leaving by easier ways.", "at_100_C": {"r²SCAN+rVV10": -26.3, "HSE06+rVV10": -27.1, "rev-vdW-DF2": -22.1, "RPBE": -22.1, "spread_in_decades": 5.0}, "at_400_C": {"r²SCAN+rVV10": -8.8, "HSE06+rVV10": -9.2, "rev-vdW-DF2": -6.5, "RPBE": -6.5, "spread_in_decades": 2.8}}, "landing_from_above": {"height_A": 2.09, "nearest_neighbours_A": {"N": [2.45, 2.58], "B": [2.52, 2.53]}, "guest_hirshfeld_moment_muB": 2.86, "guest_bader_charge_e": 0.61, "largest_move_of_a_sheet_atom_A": 0.09, "cell_moment_muB": {"r²SCAN+rVV10": 4.0, "HSE06+rVV10": 4.0, "rev-vdW-DF2": 4.0, "RPBE": 4.0}, "highest_filled_and_lowest_empty_level_from_the_upper_vacuum_eV": {"r²SCAN+rVV10": [-3.37, -2.58], "HSE06+rVV10": [-3.67, -2.4]}}, "landing_from_below": {"height_A": -1.8, "nearest_neighbours_A": {"B": [2.33, 2.33, 2.6], "N": [2.42, 2.42]}, "guest_hirshfeld_moment_muB": 1.73, "guest_bader_charge_e": 0.83, "largest_move_of_a_sheet_atom_A": 0.27, "cell_moment_muB": {"r²SCAN+rVV10": 2.0, "HSE06+rVV10": 2.0, "rev-vdW-DF2": 2.0, "RPBE": 2.0}, "highest_filled_and_lowest_empty_level_from_the_upper_vacuum_eV": {"r²SCAN+rVV10": [-3.48, -2.65], "HSE06+rVV10": [-3.64, -2.32]}}, "top_of_the_path": {"height_A": -0.08, "nearest_neighbours_A": {"N": [2.03, 2.19, 2.38, 2.5], "B": [2.12, 2.27, 2.31, 2.51]}, "guest_hirshfeld_moment_muB": 0.43, "guest_bader_charge_e": 1.78, "sheet_bonds_opened": ["B–N from 1.52 to 3.85 Å"], "largest_move_of_a_sheet_atom_A": 2.48, "cell_moment_muB": {"r²SCAN+rVV10": 2.0, "HSE06+rVV10": 2.0, "rev-vdW-DF2": 2.0, "RPBE": 2.0}, "highest_filled_and_lowest_empty_level_from_the_upper_vacuum_eV": {"r²SCAN+rVV10": [-4.1, -3.15], "HSE06+rVV10": [-4.45, -2.99]}, "energy_of_bending_the_sheet_alone_eV": 8.84}, "path": {"about": "From above to below, in r²SCAN+rVV10. Energies count from the landing from above, and the images' include the smearing's entropy.", "steps": [{"minimum_eV": 0.0, "height_A": 2.09, "nearest_neighbours_A": {"N": [2.45, 2.58], "B": [2.52, 2.53]}}, {"hop": "not climbed, as it looked far lower than the highest"}, {"minimum_eV": 0.17, "height_A": 1.7, "nearest_neighbours_A": {"N": [2.04, 2.49], "B": [2.2, 2.42, 2.65]}}, {"hop": "climbed", "top_eV": 2.91, "images_height_A": [1.7, 1.74, 1.73, -0.08, -1.61, -1.76, -1.71, -1.94, -1.89], "images_eV": [0.17, 0.41, 0.7, 2.91, 1.4, 0.43, 1.17, 0.29, -0.15], "images_cell_moment_muB": [2.0, 2.0, 2.0, 2.0, 0.0, 0.0, 2.0, 4.0, 4.0], "its_dips_relaxed": [{"minimum_eV": 0.17, "height_A": -1.7, "nearest_neighbours_A": {"N": [2.04, 2.49], "B": [2.2, 2.42, 2.65]}}]}, {"minimum_eV": -0.15, "height_A": -1.89, "nearest_neighbours_A": {"N": [2.49, 2.5, 2.67], "B": [2.57, 2.57, 2.62, 2.62]}}, {"hop": "not climbed, as it looked far lower than the highest"}, {"minimum_eV": -0.35, "height_A": -1.8, "nearest_neighbours_A": {"B": [2.33, 2.33, 2.6], "N": [2.42, 2.42]}}], "crosses_this_far_from_the_axis_A": 0.8, "higher_paths_tops_eV": [3.68, 3.77]}, "structures": {"about": "Cartesian positions in Å, from r²SCAN+rVV10, of the guest and of 24 of the sheet's atoms about its way.", "cell": [[13.252, 0.0, 0.0], [0.0, 19.331, 0.0], [0.0, 0.0, 14.0]], "empty": ["N 2.84 1.18 1.08", "B 0.93 -3.14 0.40", "B 1.44 0.83 1.02", "B 1.44 -0.83 1.02", "N 0.45 -1.79 0.70", "B 3.67 0.00 1.03", "N 2.84 -1.18 1.08", "B -0.96 -1.41 0.66", "N -3.78 -1.18 1.08", "B -3.30 -2.42 0.64", "N -1.87 -2.55 0.48", "B -2.95 0.00 1.03", "N -1.51 0.00 0.80", "N -3.78 1.18 1.08", "B -3.30 2.42 0.64", "B -1.41 -3.88 0.17", "N -1.87 2.55 0.48", "B -1.41 3.88 0.17", "N 0.45 1.79 0.70", "B -0.96 1.41 0.66", "B 0.93 3.14 0.40", "N 0.00 4.20 0.11", "N 2.35 3.44 0.35", "B 3.33 2.42 0.64"], "landing_from_above": ["Zr -0.26 0.46 2.87", "N 2.87 1.17 1.11", "B 0.94 -3.15 0.40", "B 1.46 0.82 1.07", "B 1.45 -0.82 1.02", "N 0.45 -1.80 0.69", "B 3.69 0.00 1.03", "N 2.86 -1.17 1.07", "B -0.96 -1.44 0.68", "N -3.78 -1.18 1.11", "B -3.30 -2.43 0.67", "N -1.88 -2.56 0.50", "B -2.96 0.00 1.04", "N -1.50 -0.01 0.81", "N -3.78 1.18 1.06", "B -3.31 2.42 0.58", "B -1.41 -3.90 0.19", "N -1.89 2.55 0.40", "B -1.41 3.89 0.14", "N 0.43 1.80 0.78", "B -0.98 1.44 0.65", "B 0.93 3.16 0.48", "N -0.01 4.20 0.14", "N 2.35 3.45 0.43", "B 3.33 2.42 0.69"], "landing_from_below": ["Zr 1.87 0.01 -0.85", "N 2.83 1.15 1.05", "B 0.93 -3.10 0.34", "B 1.40 0.80 1.29", "B 1.40 -0.80 1.29", "N 0.45 -1.74 0.65", "B 3.70 0.00 0.99", "N 2.83 -1.15 1.05", "B -0.97 -1.39 0.63", "N -3.78 -1.18 1.10", "B -3.30 -2.41 0.63", "N -1.87 -2.53 0.44", "B -2.96 0.00 1.05", "N -1.53 0.00 0.80", "N -3.78 1.18 1.10", "B -3.30 2.41 0.63", "B -1.41 -3.86 0.13", "N -1.87 2.53 0.43", "B -1.41 3.86 0.12", "N 0.45 1.74 0.65", "B -0.97 1.39 0.63", "B 0.93 3.10 0.34", "N 0.00 4.16 0.04", "N 2.35 3.42 0.32", "B 3.32 2.40 0.59"], "top_of_the_path": ["Zr -0.57 0.55 -0.01", "N 2.92 0.98 0.89", "B 0.85 -3.06 -0.76", "B 1.50 0.74 0.89", "B 1.37 -0.66 -0.28", "N 0.32 -1.66 -0.79", "B 3.67 0.00 0.16", "N 2.77 -0.97 -0.41", "B -1.10 -1.51 -1.33", "N -3.94 -1.09 -1.39", "B -3.41 -2.41 -1.33", "N -1.97 -2.65 -1.34", "B -3.03 0.00 -1.20", "N -1.67 -0.19 -1.55", "N -3.67 1.14 -0.48", "B -3.19 2.30 0.23", "B -1.48 -3.95 -0.99", "N -1.77 2.49 0.67", "B -1.33 3.88 0.80", "N 0.56 1.81 1.38", "B -0.97 1.65 1.76", "B 1.05 3.15 1.16", "N 0.07 4.20 1.01", "N 2.47 3.40 1.04", "B 3.42 2.30 0.90"]}, "run_times": ["relaxation with r²SCAN+rVV10 in our DFT code (2 atoms): 4 s on 8 vCPUs (AMD EPYC).", "starting structures, relaxed by the learned potential PET-MAD-S 1.6 (96 atoms): 117 s on 4 vCPUs (AMD EPYC).", "relaxation with r²SCAN+rVV10 in our DFT code (96 atoms): 33 s on 16 vCPUs (AMD EPYC).", "r²SCAN+rVV10 relaxations in our DFT code, with searches for lower electronic states, 15 runs (96 to 97 atoms): 25 to 1,771 s each on 16 vCPUs (AMD EPYC, AMD EPYC 9755, Intel Xeon).", "a search for resting places and paths, by the learned potential PET-MAD-S 1.6 (97 atoms): 973 s on 8 vCPUs (Intel Xeon).", "r²SCAN+rVV10 climbing elastic band in our DFT code, with a search for lower electronic states at its top, 3 runs (97 atoms): 1,241 to 4,632 s each on 16 vCPUs (AMD EPYC, Intel Xeon).", "single points in our DFT code, with searches for lower electronic states, by r²SCAN+rVV10, rev-vdW-DF2, RPBE, 5 runs (1 to 97 atoms): 63 to 983 s each on 16 vCPUs (AMD EPYC, Intel Xeon).", "HSE06+rVV10 single point in our DFT code, started from r²SCAN+rVV10's, with searches for lower electronic states, 3 runs (97 atoms): 30 to 45 s each on one H100.", "single points in our DFT code, with searches for lower electronic states, by r²SCAN+rVV10 (96 atoms): 164 s on 16 vCPUs (Intel Xeon).", "HSE06+rVV10 single point in our DFT code, started from r²SCAN+rVV10's, with searches for lower electronic states, 2 runs (1 to 96 atoms): 18 to 25 s each on one H200.", "r²SCAN+rVV10 single points of the free atom in our DFT code, from 2 starts of its spin, with searches for lower electronic states (1 atoms): 140 s on 8 vCPUs (AMD EPYC).", "rev-vdW-DF2 single points of the free atom in our DFT code, from 2 starts of its spin, with searches for lower electronic states (1 atoms): 121 s on 8 vCPUs (AMD EPYC).", "RPBE single points of the free atom in our DFT code, from 2 starts of its spin, with searches for lower electronic states (1 atoms): 100 s on 8 vCPUs (AMD EPYC).", "HSE06+rVV10 single points of the free atom in our DFT code, from 2 starts of its spin, with searches for lower electronic states (1 atoms): 246 s on 8 vCPUs (AMD EPYC).", "r²SCAN+rVV10 relaxation of the solid metal in our DFT code (2 atoms): 12 s on 8 vCPUs (AMD EPYC)."]}